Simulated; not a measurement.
{"material": "amorphous SiO₂/largely crystalline HfO₂ with an oxide layer of 75% Sc and 25% Mo", "family": "dipole layers between amorphous silica and largely crystalline hafnia", "design": {"dopant": "Sc", "codopant": "Mo", "share": 25}, "added_cations_1e14_per_cm2": {"Mo": 1.81, "Sc": 5.44}, "method": "Learned potentials made this structure. NEP89 quenched the two films, and PET-MAD relaxed them, and then, with every mass set to 25 u, melted the middle of the stack at 5000 K, held it at 3200 K for 4.5 ps, cooled it to 1400 K in 9 ps and then to 100 K, and relaxed it. r²SCAN at 500 eV (PAW, Γ point, dipole correction) then relaxed it for up to 12 steps, towards 0.12 eV/Å. Atoms tagged 0 stayed where the potentials put them, and those tagged 2 moved as one body. The undoped stacks' and crystalline oxides' values were calculated beforehand in the DFT code, with the same PAW files. A threshold shift is the vacuum step of a blank, which is the same stack with a layer of HfO₂, less this stack's.", "check_against_measurements": "This method missed its check: for six elements, differences between mean shifts were 0.32 V off, where 0.25 was allowed and predicting no change gives 0.44. That supports a large change's direction, and not its size. The other quantities are unchecked. No measured shift was compared for Mo. Measured with Sc alone, in other stacks: −0.05 V for a whole film of its oxide, with fixed charge taken out (Adachi et al., ECS Transactions 11(4), 157, 2007).", "limits": "There is no silicon channel, gate metal or fixed charge, and the layer was put at the interface by hand. The potentials have no explicit long-range electrostatics. PET-MAD's energies favour large dipoles more than r²SCAN's do, so it probably exaggerates differences between layers. The slab's free faces can set its gap. The melt's height is fixed by an assumed volume for each oxide, which the added thickness mostly repeats.", "note": "This is one small glass. Its step scatters from glass to glass by 0.6 to 1.2 V, depending on the layer, so only the mean of many is a prediction. A state's shares are as the DFT code divides it among the atoms, and another division would give other shares.", "zero_of_the_shifts": "The blank only adds HfO₂ to HfO₂, which should shift nothing, yet its vacuum step lies 0.26 ± 0.05 V from that of the stack with no layer, for an unknown cause. So the zero of these shifts is unsure by about that much, and those from the blank were mostly more negative than the measured ones. This layer's mean shift is negative from the blank and positive from the stack with no layer, so the calculation doesn't show which way it moves a threshold.", "threshold_shift_of_all_cells_V": {"mean": -0.052, "standard_error": 0.078, "cells": 125, "mean_from_the_stack_with_no_layer": 0.204}, "r2SCAN": {"vacuum_step_hafnia_less_silica_eV": -2.427, "slab_gap_eV": 2.335, "highest_filled_state_shares": {"Si": 0.03, "O": 0.96, "Hf": 0.0, "Sc": 0.01, "Mo": 0.0}, "lowest_empty_state_shares": {"Si": 0.02, "O": 0.37, "Hf": 0.0, "Sc": 0.0, "Mo": 0.6}, "threshold_shift_V": 0.811, "largest_force_left_eV_per_angstrom": 0.073, "dopants": {"Mo": {"effective_coordination_number": 4.22, "oxygen_bond_angstrom": 1.817, "share_of_its_oxygens_on_Si": 0.5, "share_of_its_oxygens_on_Hf": 0.4}, "Sc": {"effective_coordination_number": 4.63, "oxygen_bond_angstrom": 2.073, "share_of_its_oxygens_on_Si": 0.4, "share_of_its_oxygens_on_Hf": 0.72}}, "Si_O_Si_bridges": 40, "oxygens_on_one_Si": 16, "O_O_bonds": 0}, "structure_from_the_learned_potentials": {"cell_angstrom": [10.5, 10.5, 29.0], "elements": "Si O Si O O O O O O Si O O O O Si Si O Si O Si O O O O Si O Si Si O O Si O O Si Si Si O O O Si O Si O O O Si Si Si Si O O O O O O O O O O O Si Si O O Si O O Si O O O O Hf O O O O O O O O O O O Hf Hf Hf O Hf O O O O O Hf Hf O O Hf O Hf O O O Hf O O O O Hf Hf O O Hf O O O O Hf Hf O O Hf Hf O O Hf O O Hf O O O Hf Hf O O O Hf O Hf O Hf O O Sc O O Sc Mo O O O Mo Sc O O Sc O O O O O O O Sc Sc", "tags": "11101010110010101110000110000110000010011010110111100110111000100001110011112122211211121222111221212222121122212221211121121112211112211221222211111111111111111111111", "positions_angstrom": [[6.352, 9.659, 10.877], [10.3, 0.797, 10.203], [0.361, 9.705, 13.968], [9.895, 1.526, 6.123], [6.378, 3.055, 12.259], [2.95, 8.216, 5.401], [0.047, 0.464, 15.108], [3.954, 6.67, 8.826], [3.368, 4.841, 11.304], [0.63, 1.111, 11.607], [7.539, 0.433, 5.354], [5.524, 9.154, 5.326], [9.476, 8.935, 13.683], [8.316, 4.594, 7.766], [4.72, 6.866, 14.621], [4.426, 3.384, 8.649], [4.004, 2.168, 12.692], [6.959, 5.311, 8.465], [1.746, 1.961, 10.693], [0.412, 2.685, 6.666], [1.203, 8.597, 7.312], [1.874, 0.763, 8.29], [1.94, 2.366, 6.25], [6.347, 6.799, 8.03], [8.411, 5.491, 11.215], [10.326, 4.081, 6.101], [7.068, 9.426, 5.796], [8.041, 10.284, 8.396], [0.317, 2.795, 8.295], [5.471, 8.627, 9.922], [3.847, 2.771, 14.18], [9.375, 7.399, 7.346], [2.1, 6.208, 6.895], [9.219, 7.242, 5.729], [4.06, 9.236, 6.056], [2.875, 1.327, 7.1], [3.25, 9.14, 17.189], [3.12, 4.274, 8.32], [8.546, 5.795, 5.404], [10.09, 3.697, 12.586], [6.873, 8.868, 12.178], [1.636, 7.568, 6.122], [7.662, 5.931, 12.592], [5.764, 4.244, 8.295], [7.371, 5.507, 10.01], [5.218, 2.149, 11.556], [8.265, 1.59, 6.232], [5.102, 7.798, 8.575], [0.626, 6.891, 10.445], [4.672, 2.826, 10.166], [7.616, 10.085, 9.914], [0.289, 7.352, 5.196], [3.415, 0.221, 6.057], [9.682, 6.467, 11.006], [0.958, 10.356, 12.569], [9.588, 9.929, 8.06], [9.13, 4.027, 11.328], [5.598, 0.576, 11.249], [10.404, 2.133, 12.622], [7.849, 1.303, 7.81], [10.303, 8.498, 8.11], [2.657, 5.803, 8.37], [1.398, 5.917, 9.404], [7.112, 9.356, 7.428], [8.732, 4.411, 6.223], [4.313, 8.902, 7.607], [8.168, 8.371, 5.195], [0.912, 1.619, 9.281], [0.97, 4.568, 12.603], [0.246, 8.236, 9.646], [4.19, 2.051, 7.746], [7.878, 3.098, 5.73], [5.182, 9.232, 16.752], [6.012, 7.285, 17.6], [8.123, 3.22, 19.667], [8.04, 1.52, 17.632], [0.671, 4.246, 23.804], [0.853, 6.099, 15.565], [4.172, 4.247, 23.804], [0.672, 9.496, 23.805], [9.424, 1.837, 21.795], [2.561, 3.347, 17.656], [5.873, 5.728, 14.814], [7.672, 9.494, 23.804], [5.929, 0.714, 19.636], [7.019, 5.858, 16.59], [5.972, 7.602, 19.626], [4.173, 9.495, 23.805], [2.456, 6.727, 19.607], [5.923, 9.812, 21.985], [5.92, 1.839, 21.795], [9.423, 9.812, 21.984], [7.851, 0.461, 20.209], [3.975, 6.682, 13.173], [2.436, 2.559, 19.565], [2.421, 8.345, 23.375], [4.169, 7.055, 23.742], [7.94, 8.2, 19.722], [9.423, 3.095, 23.377], [0.322, 3.12, 19.509], [4.173, 5.68, 22.274], [7.674, 4.246, 23.805], [7.675, 7.054, 23.745], [4.174, 1.805, 23.752], [9.363, 4.778, 19.51], [2.422, 4.564, 21.986], [4.017, 0.532, 20.218], [3.875, 8.218, 19.723], [9.423, 4.559, 21.982], [5.923, 3.095, 23.378], [9.423, 8.344, 23.376], [5.732, 2.283, 18.568], [0.672, 7.053, 23.749], [4.174, 0.433, 22.279], [2.416, 7.091, 21.791], [4.59, 5.856, 20.005], [0.673, 1.804, 23.751], [0.338, 0.227, 20.168], [9.721, 4.988, 15.663], [1.55, 1.82, 16.583], [2.424, 1.842, 21.797], [0.614, 5.745, 20.181], [9.425, 1.594, 19.389], [2.422, 3.097, 23.38], [3.544, 6.629, 15.694], [7.812, 1.413, 15.132], [6.392, 2.453, 16.591], [5.924, 4.563, 21.987], [5.923, 7.088, 21.793], [5.852, 4.139, 19.613], [7.449, 5.616, 20.116], [2.334, 1.008, 18.304], [4.059, 3.419, 20.147], [7.674, 0.43, 22.278], [0.672, 5.682, 22.275], [7.647, 3.984, 15.795], [8.4, 6.573, 15.281], [7.672, 1.804, 23.747], [0.674, 0.432, 22.278], [5.84, 9.518, 18.694], [7.675, 5.679, 22.275], [9.426, 7.088, 21.793], [5.922, 8.345, 23.375], [2.424, 9.816, 21.988], [8.303, 9.474, 16.412], [9.708, 8.682, 20.145], [2.251, 6.17, 17.778], [5.952, 4.476, 17.649], [2.343, 4.844, 16.273], [8.916, 0.55, 16.191], [3.107, 4.3, 14.145], [5.294, 3.022, 14.912], [8.99, 5.349, 17.636], [2.592, 5.541, 12.575], [2.614, 9.734, 19.218], [0.579, 3.502, 16.064], [1.47, 8.848, 14.74], [6.992, 4.173, 13.753], [5.534, 0.6, 16.454], [10.332, 0.981, 17.535], [2.881, 1.871, 15.12], [1.154, 8.288, 19.286], [5.5, 8.266, 14.922], [1.644, 6.96, 11.748], [9.218, 4.095, 13.88], [1.979, 7.761, 16.262], [7.847, 7.864, 13.55]]}, "structure_after_r2SCAN": {"cell_angstrom": [10.5, 10.5, 29.0], "elements": "Si O Si O O O O O O Si O O O O Si Si O Si O Si O O O O Si O Si Si O O Si O O Si Si Si O O O Si O Si O O O Si Si Si Si O O O O O O O O O O O Si Si O O Si O O Si O O O O Hf O O O O O O O O O O O Hf Hf Hf O Hf O O O O O Hf Hf O O Hf O Hf O O O Hf O O O O Hf Hf O O Hf O O O O Hf Hf O O Hf Hf O O Hf O O Hf O O O Hf Hf O O O Hf O Hf O Hf O O Sc O O Sc Mo O O O Mo Sc O O Sc O O O O O O O Sc Sc", "tags": "11101010110010101110000110000110000010011010110111100110111000100001110011112122211211121222111221212222121122212221211121121112211112211221222211111111111111111111111", "positions_angstrom": [[6.326, 9.625, 10.82], [10.253, 0.777, 10.127], [0.223, 9.643, 13.831], [9.895, 1.526, 6.123], [6.308, 2.952, 12.199], [2.95, 8.216, 5.401], [-0.179, 0.405, 14.932], [3.954, 6.67, 8.826], [3.148, 4.719, 11.134], [0.533, 1.085, 11.546], [7.539, 0.433, 5.354], [5.524, 9.154, 5.326], [9.384, 8.83, 13.52], [8.316, 4.594, 7.766], [4.6, 6.749, 14.432], [4.426, 3.384, 8.649], [3.902, 2.06, 12.571], [6.94, 5.329, 8.402], [1.673, 1.96, 10.698], [0.412, 2.685, 6.666], [1.203, 8.597, 7.312], [1.874, 0.763, 8.29], [1.94, 2.366, 6.25], [6.316, 6.79, 7.907], [8.333, 5.487, 11.136], [10.326, 4.081, 6.101], [7.068, 9.426, 5.796], [8.041, 10.284, 8.396], [0.317, 2.795, 8.295], [5.494, 8.572, 9.875], [3.662, 2.668, 14.034], [9.375, 7.399, 7.346], [2.1, 6.208, 6.895], [9.219, 7.242, 5.729], [4.06, 9.236, 6.056], [2.875, 1.327, 7.1], [3.132, 9.019, 16.984], [3.12, 4.274, 8.32], [8.546, 5.795, 5.404], [9.938, 3.641, 12.463], [6.794, 8.857, 12.143], [1.636, 7.568, 6.122], [7.558, 5.89, 12.508], [5.764, 4.244, 8.295], [7.305, 5.611, 9.938], [5.15, 2.065, 11.488], [8.265, 1.59, 6.232], [5.104, 7.776, 8.527], [0.572, 6.869, 10.41], [4.637, 2.815, 10.146], [7.615, 10.072, 9.913], [0.289, 7.352, 5.196], [3.415, 0.221, 6.057], [9.639, 6.416, 10.967], [0.871, 10.32, 12.482], [9.588, 9.929, 8.06], [8.981, 3.988, 11.211], [5.523, 0.513, 11.156], [10.236, 2.076, 12.538], [7.849, 1.303, 7.81], [10.303, 8.498, 8.11], [2.657, 5.803, 8.37], [1.369, 5.924, 9.368], [7.112, 9.356, 7.428], [8.732, 4.411, 6.223], [4.313, 8.902, 7.607], [8.168, 8.371, 5.195], [0.895, 1.612, 9.26], [0.812, 4.508, 12.486], [0.206, 8.237, 9.654], [4.19, 2.051, 7.746], [7.878, 3.098, 5.73], [5.048, 9.15, 16.515], [5.808, 7.195, 17.408], [7.847, 3.133, 19.419], [7.748, 1.341, 17.436], [0.382, 4.152, 23.568], [0.72, 6.012, 15.35], [3.884, 4.152, 23.568], [0.383, 9.401, 23.568], [9.135, 1.743, 21.558], [2.327, 3.241, 17.466], [5.742, 5.619, 14.683], [7.383, 9.4, 23.567], [5.657, 0.633, 19.389], [6.861, 5.772, 16.454], [5.726, 7.514, 19.411], [3.885, 9.401, 23.568], [2.211, 6.638, 19.389], [5.634, 9.718, 21.748], [5.632, 1.745, 21.558], [9.135, 9.718, 21.747], [7.557, 0.396, 19.992], [3.921, 6.518, 12.971], [2.189, 2.428, 19.336], [2.133, 8.25, 23.139], [3.88, 6.961, 23.506], [7.708, 8.136, 19.488], [9.134, 3.001, 23.14], [0.05, 3.024, 19.307], [3.884, 5.586, 22.038], [7.386, 4.151, 23.568], [7.386, 6.959, 23.508], [3.885, 1.711, 23.515], [9.119, 4.67, 19.324], [2.133, 4.47, 21.75], [3.732, 0.468, 19.973], [3.645, 8.123, 19.55], [9.134, 4.465, 21.746], [5.634, 3.0, 23.141], [9.134, 8.25, 23.139], [5.441, 2.215, 18.353], [0.384, 6.959, 23.512], [3.885, 0.339, 22.042], [2.128, 6.996, 21.554], [4.307, 5.758, 19.786], [0.384, 1.71, 23.514], [0.014, 0.12, 19.933], [9.575, 4.946, 15.51], [1.286, 1.72, 16.354], [2.136, 1.748, 21.56], [0.352, 5.68, 19.95], [9.139, 1.501, 19.154], [2.134, 3.002, 23.143], [3.392, 6.526, 15.473], [7.61, 1.403, 14.894], [6.171, 2.402, 16.42], [5.635, 4.468, 21.75], [5.635, 6.994, 21.556], [5.565, 4.053, 19.401], [7.167, 5.542, 19.893], [2.052, 0.888, 18.05], [3.782, 3.32, 19.95], [7.385, 0.336, 22.041], [0.383, 5.588, 22.038], [7.485, 3.9, 15.677], [8.244, 6.513, 15.161], [7.384, 1.709, 23.51], [0.385, 0.338, 22.041], [5.592, 9.422, 18.495], [7.386, 5.585, 22.039], [9.137, 6.993, 21.556], [5.634, 8.251, 23.138], [2.135, 9.722, 21.751], [7.987, 9.401, 16.086], [9.481, 8.581, 19.91], [2.085, 6.071, 17.565], [5.71, 4.412, 17.455], [2.186, 4.733, 16.07], [8.649, 0.48, 15.949], [2.941, 4.193, 13.989], [5.076, 2.951, 14.796], [8.808, 5.285, 17.472], [2.459, 5.437, 12.444], [2.443, 9.615, 18.908], [0.387, 3.442, 15.891], [1.326, 8.837, 14.655], [6.885, 4.121, 13.628], [5.341, 0.524, 16.26], [10.047, 0.948, 17.3], [2.648, 1.775, 14.92], [0.95, 8.215, 18.998], [5.377, 8.152, 14.716], [1.564, 6.93, 11.728], [9.066, 4.048, 13.757], [1.842, 7.65, 16.084], [7.722, 7.805, 13.486]]}, "run_times": ["melt and quench of 2 cells with the learned potential PET-MAD, 64 runs (167 atoms): 2,486 to 5,265 s each on 4 vCPUs (AMD EPYC, Intel Xeon).", "r²SCAN relaxation, 127 runs (167 atoms): 100 to 968 s each on 16 vCPUs (AMD EPYC, Intel Xeon).", "HSE06 single point, 4 runs (167 atoms): 435 to 449 s each on 16 vCPUs (AMD EPYC)."]}